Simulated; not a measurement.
{"formula": "CH6GeI3N3", "space_group": "P2_1/c", "property": "orbital make-up of the electronic states", "method": {"name": "r²SCAN+rVV10, with Löwdin's projections of the states", "program": "our DFT code", "known_error": "In our tests on 61 crystals, our DFT code and VASP agreed within 0.05 eV on a centre and 1 point on a share nine times in ten, but another choice of orbitals often changes a share by 10 to 60% of itself, and typically moves a centre by 0.1 eV, or by 0.3 for an early metal's d and 0.7 for a metal's p."}, "notes": ["Our DFT code projects the states on free atoms' orbitals, made orthogonal by Löwdin's method, and our own script averages over energy, so counts and shares are approximate.", "A shell's centre is the mean energy of the middle 80% of its filled states, over all its element's atoms, and its marks are the means around their 10% and 90% points. Its count includes its share of the bonds, so a formally empty shell has one too.", "Energies are from the valence-band top, and states are counted down to −12 eV, or −17 for Ge 4s. A shell may have gaps between its marks, so its centre is a mean and needn't be a level. Weight in a distant band can pull a mark far out, and the centre too.", "The shares of the highest filled and the lowest empty state are means over any states that are degenerate with them. Those within 0.3 eV can differ, since a flatter band nearby can outweigh that state.", "The rest of the states lies in shells that aren't named, such as most elements' outer s, or in no orbital, as between the atoms.", "These states are calculated without spin–orbit coupling, which would split I 5p.", "The remaining notes are on the crystal's structure and ground state.", "The gap in r²SCAN+rVV10 is typically 20 to 30% too narrow, by our tests."], "caution": "Some of these results are doubtful; see the notes after them.", "structure": {"cell": {"a": 9.112, "b": 7.24, "c": 17.824, "beta": 120.64}, "sites": [["Ge", "4e", 0.0302, 0.0979, 0.2605], ["C", "4e", 0.3233, 0.6911, 0.5811], ["N", "4e", 0.1692, 0.6692, 0.5707], ["N", "4e", 0.3415, 0.7169, 0.0218], ["N", "4e", 0.4586, 0.6188, 0.6503], ["H", "4e", 0.0667, 0.7298, 0.5201], ["H", "4e", 0.1564, 0.6189, 0.6199], ["H", "4e", 0.2373, 0.6801, 0.9648], ["H", "4e", 0.4483, 0.5683, 0.7002], ["H", "4e", 0.4554, 0.7171, 0.025], ["H", "4e", 0.4233, 0.1382, 0.8402], ["I", "4e", 0.1191, 0.158, 0.6549], ["I", "4e", 0.2028, 0.1785, 0.9097], ["I", "4e", 0.3115, 0.638, 0.8109]], "relaxed_in": "r²SCAN+rVV10", "starting_structure": "a measured one from the Crystallography Open Database"}, "values": {"filled_shells": {"Ge 4s": {"electrons_per_atom": 2.0, "centre_eV": -6.47, "lower_mark_eV": -9.8, "upper_mark_eV": -0.5}, "Ge 4p": {"electrons_per_atom": 1.6, "centre_eV": -2.94, "lower_mark_eV": -4.3, "upper_mark_eV": -1.7}, "C 2p": {"electrons_per_atom": 1.8, "centre_eV": -7.77, "lower_mark_eV": -10.3, "upper_mark_eV": -6.4}, "N 2p": {"electrons_per_atom": 4.0, "centre_eV": -6.43, "lower_mark_eV": -10.5, "upper_mark_eV": -2.1}, "H 1s": {"electrons_per_atom": 0.4, "centre_eV": -8.57, "lower_mark_eV": -10.7, "upper_mark_eV": -7.3}, "I 5p": {"electrons_per_atom": 5.3, "centre_eV": -1.78, "lower_mark_eV": -3.3, "upper_mark_eV": -0.9}}, "shares_within_0.3_eV_of_the_valence_band_top_percent": {"I 5p": 74, "Ge 4s": 21, "Ge 4p": 3, "N 2p": 1, "H 1s": 1, "the rest": 1}, "shares_within_0.3_eV_of_the_conduction_band_bottom_percent": {"Ge 4p": 56, "I 5p": 27, "H 1s": 2, "N 2p": 1, "the rest": 13}, "shares_of_the_highest_filled_state_percent": {"I 5p": 73, "Ge 4s": 23, "Ge 4p": 2, "H 1s": 1, "the rest": 1}, "shares_of_the_lowest_empty_state_percent": {"Ge 4p": 51, "I 5p": 34, "H 1s": 1, "N 2p": 1, "the rest": 13}}, "ground_state": {"method": "r²SCAN+rVV10", "program": "our DFT code", "energy_above_hull_meV_per_atom": 30, "magnetic_order": "none"}, "notes_on_the_results": {"notes": ["What a shell has below the lowest energy that is counted, as in the 2s bands of N, O and F, is left out, so its count can be short. That limit may run through a band here, so the marks and centres of C 2p, N 2p and H 1s may depend on it."]}, "run_times": {"this_property": ["Our DFT code, r²SCAN+rVV10 single point with density of states (56 atoms, 36 k-points, 192-point k-mesh for the density of states): 3.2 min on 16 vCPUs (Intel Xeon)."]}}